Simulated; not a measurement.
{"series": "on bare Cu(111): first a precursor of Mo dissociates at its bond to Cl; and in this step the fragment gives Cl to the face", "what_changes": "the rest of the precursor", "about": "These values are gathered from the members' own records, and the series may have further members that aren't given here. A pair of members is compared in the methods that have both. The methods disagree on it if two put it in opposite orders, each by more than any stated margin, and it's otherwise too close to tell if one is within that margin. Signs are counted likewise. A percentage is null where the mean size is within the margin. Agreement between methods doesn't show that they're right.", "quantities": [{"quantity": "the barrier from the lowest earlier minimum on the surface to the saddle, in eV", "methods_and_checks": ["Plane-wave PAW DFT on slabs in the DFT code, with no zero-point terms. A learned potential proposed the structures, r²SCAN+rVV10 converged them, and any other method is a single point on those. This sort of step hasn't been checked against measurements. Where 17 of our saddles' energies from the gas were set against experiments, mostly for small molecules on silicon and metals, r²SCAN+rVV10 was off by 0.38 eV on average (70% of their mean size), and too low in 16. On the same structures the error was 0.30 eV (55%) in rev-vdW-DF2, 0.28 eV (51%) in RPBE. RPBE has no dispersion term, so can put a state that dispersion binds, as it does a large adsorbed molecule, far too high. The methods' agreement is therefore also counted without it."], "members": [{"member": "MoCl₅", "note": "Its own record lists a doubt. Its saddle is very loose, or another motion's.", "r²SCAN+rVV10": 0.54, "rev-vdW-DF2": 0.47, "RPBE": 0.39}, {"member": "MoO₂Cl₂", "r²SCAN+rVV10": 1.03, "rev-vdW-DF2": 1.16, "RPBE": 1.26}], "agreement": {"margin": 0.03, "all methods but RPBE": {"on_each_member's_sign": {"agree": 2, "disagree": 0}, "on_each_pair's_order": {"agree": 1, "disagree": 0}}, "all methods": {"on_each_member's_sign": {"agree": 2, "disagree": 0}, "on_each_pair's_order": {"agree": 1, "disagree": 0}}, "rev-vdW-DF2 against r²SCAN+rVV10": {"on_each_member's_sign": {"agree": 2, "disagree": 0}, "on_each_pair's_order": {"agree": 1, "disagree": 0}, "mean_difference": 0.03, "mean_absolute_difference_as_percent_of_the_mean_size": 12.7, "mean_absolute_difference_in_changes_between_members_as_percent_of_their_mean_size": 40.8}, "RPBE against r²SCAN+rVV10": {"on_each_member's_sign": {"agree": 2, "disagree": 0}, "on_each_pair's_order": {"agree": 1, "disagree": 0}, "mean_difference": 0.04, "mean_absolute_difference_as_percent_of_the_mean_size": 24.2, "mean_absolute_difference_in_changes_between_members_as_percent_of_their_mean_size": 77.6}}}, {"quantity": "the largest rise on the whole way from the reactants to the products, any desorption included, in eV", "methods_and_checks": ["Plane-wave PAW DFT on slabs in the DFT code, with no zero-point terms. A learned potential proposed the structures, r²SCAN+rVV10 converged them, and any other method is a single point on those. This sort of step hasn't been checked against measurements. Where 17 of our saddles' energies from the gas were set against experiments, mostly for small molecules on silicon and metals, r²SCAN+rVV10 was off by 0.38 eV on average (70% of their mean size), and too low in 16. On the same structures the error was 0.30 eV (55%) in rev-vdW-DF2, 0.28 eV (51%) in RPBE. RPBE has no dispersion term, so can put a state that dispersion binds, as it does a large adsorbed molecule, far too high. The methods' agreement is therefore also counted without it."], "members": [{"member": "MoCl₅", "note": "Its own record lists a doubt. Its saddle is very loose, or another motion's.", "r²SCAN+rVV10": 0.54, "rev-vdW-DF2": 0.47, "RPBE": 0.39}, {"member": "MoO₂Cl₂", "r²SCAN+rVV10": 1.03, "rev-vdW-DF2": 1.16, "RPBE": 1.26}], "agreement": {"margin": 0.03, "all methods but RPBE": {"on_each_member's_sign": {"agree": 2, "disagree": 0}, "on_each_pair's_order": {"agree": 1, "disagree": 0}}, "all methods": {"on_each_member's_sign": {"agree": 2, "disagree": 0}, "on_each_pair's_order": {"agree": 1, "disagree": 0}}, "rev-vdW-DF2 against r²SCAN+rVV10": {"on_each_member's_sign": {"agree": 2, "disagree": 0}, "on_each_pair's_order": {"agree": 1, "disagree": 0}, "mean_difference": 0.03, "mean_absolute_difference_as_percent_of_the_mean_size": 12.7, "mean_absolute_difference_in_changes_between_members_as_percent_of_their_mean_size": 40.8}, "RPBE against r²SCAN+rVV10": {"on_each_member's_sign": {"agree": 2, "disagree": 0}, "on_each_pair's_order": {"agree": 1, "disagree": 0}, "mean_difference": 0.04, "mean_absolute_difference_as_percent_of_the_mean_size": 24.2, "mean_absolute_difference_in_changes_between_members_as_percent_of_their_mean_size": 77.6}}}, {"quantity": "the reaction energy, in eV", "methods_and_checks": ["Plane-wave PAW DFT on slabs in the DFT code, with no zero-point terms. A learned potential proposed the structures, r²SCAN+rVV10 converged them, and any other method is a single point on those. This sort of step hasn't been checked against measurements. Where 17 of our saddles' energies from the gas were set against experiments, mostly for small molecules on silicon and metals, r²SCAN+rVV10 was off by 0.38 eV on average (70% of their mean size), and too low in 16. On the same structures the error was 0.30 eV (55%) in rev-vdW-DF2, 0.28 eV (51%) in RPBE. RPBE has no dispersion term, so can put a state that dispersion binds, as it does a large adsorbed molecule, far too high. The methods' agreement is therefore also counted without it."], "members": [{"member": "MoCl₅", "note": "Its own record lists a doubt.", "r²SCAN+rVV10": 0.54, "rev-vdW-DF2": 0.43, "RPBE": 0.36}, {"member": "MoO₂Cl₂", "r²SCAN+rVV10": 0.78, "rev-vdW-DF2": 0.87, "RPBE": 1.02}], "agreement": {"margin": 0.03, "all methods but RPBE": {"on_each_member's_sign": {"agree": 2, "disagree": 0}, "on_each_pair's_order": {"agree": 1, "disagree": 0}}, "all methods": {"on_each_member's_sign": {"agree": 2, "disagree": 0}, "on_each_pair's_order": {"agree": 1, "disagree": 0}}, "rev-vdW-DF2 against r²SCAN+rVV10": {"on_each_member's_sign": {"agree": 2, "disagree": 0}, "on_each_pair's_order": {"agree": 1, "disagree": 0}, "mean_difference": -0.01, "mean_absolute_difference_as_percent_of_the_mean_size": 15.2, "mean_absolute_difference_in_changes_between_members_as_percent_of_their_mean_size": 83.3}, "RPBE against r²SCAN+rVV10": {"on_each_member's_sign": {"agree": 2, "disagree": 0}, "on_each_pair's_order": {"agree": 1, "disagree": 0}, "mean_difference": 0.03, "mean_absolute_difference_as_percent_of_the_mean_size": 31.8, "mean_absolute_difference_in_changes_between_members_as_percent_of_their_mean_size": 175.0}}}]}